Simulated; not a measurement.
{"formula": "Zn3(BO3)(PO4)", "space_group": "Cm", "property": "phonon spectrum", "method": {"name": "harmonic phonons by finite displacements in r²SCAN", "program": "The DFT code for the forces and phonopy 4.13 for the interpolation, with our own scripts for the force constants and sums", "known_error": "In our tests of r²SCAN on insulators without moments, the highest optical frequency at Γ, without any longitudinal shift, was typically 1.3% from the measured one (91 crystals) and the entropy at 298 K 1.2% (62), with nine in ten within about 6 and 4%, but one soft polar mode was 30% too low."}, "notes": ["The force constants are from frozen waves at 9 distinct wavevectors, on a superlattice that is at least 16 Å across.", "The LO–TO splitting is from Born charges and ε∞ found by perturbation theory with r²SCAN.", "The optical frequencies at Γ are without the shift of the longitudinal modes.", "The sums over the modes are given whether or not the crystal survives to each temperature, and leave out anharmonicity and thermal expansion.", "An instability between the calculated wavevectors could be missed, as could a weak one to a uniform strain.", "The Debye temperature is that of a Debye spectrum with the same mean frequency, and can lie far from the usual one, which rests on the sound waves.", "The dispersion's lines are in the reciprocal axes of the conventional cell, and run from Γ up to the wave that doubles the primitive cell. A point with * is interpolated, which is least sure for the lowest branches, and can make a real mode imaginary. At ζ = 0 the longitudinal modes have their shift for that direction.", "Wavevectors q are in the reciprocal axes of the conventional cell. After ≡ comes the shortest equivalent one.", "The remaining notes are on the crystal's structure and ground state.", "The gap in r²SCAN is typically 20 to 30% too narrow, by our tests."], "values": {"has_imaginary_modes": false, "highest_frequency_cm-1": 1328, "optical_frequencies_at_gamma_cm-1": [65, 71, 88, 117, 120, 121, 123, 131, 143, 146, 156, 156, 162, 172, 174, 178, 181, 200, 211, 220, 238, 241, 241, 250, 261, 263, 265, 272, 289, 298, 314, 318, 365, 365, 376, 380, 385, 414, 439, 448, 451, 476, 488, 538, 550, 573, 594, 608, 629, 638, 644, 668, 672, 722, 723, 935, 935, 961, 986, 990, 1001, 1021, 1028, 1082, 1088, 1216, 1234, 1246, 1306], "highest_longitudinal_frequency_at_gamma_cm-1": 1328, "frequencies_at_zone_boundary_cm-1": {"q = (1/2, 1/2, 0)": [36, 61, 77, 84, 87, 100, 104, 107, 122, 134, 141, 142, 152, 157, 160, 167, 170, 179, 181, 189, 199, 208, 218, 226, 244, 246, 256, 262, 262, 267, 281, 288, 293, 308, 323, 354, 374, 377, 379, 394, 432, 436, 446, 461, 473, 492, 540, 551, 577, 593, 614, 635, 637, 646, 669, 672, 724, 727, 934, 935, 963, 985, 990, 1021, 1026, 1044, 1082, 1096, 1224, 1226, 1297, 1313], "q = (1, 0, 0) ≡ (0, 1, 0)": [43, 58, 62, 77, 81, 92, 95, 99, 120, 137, 139, 141, 154, 157, 162, 170, 182, 188, 196, 202, 209, 214, 220, 227, 232, 245, 255, 258, 258, 282, 282, 289, 297, 312, 317, 353, 360, 374, 376, 382, 437, 438, 449, 461, 472, 491, 540, 550, 568, 597, 616, 628, 643, 654, 670, 674, 721, 740, 934, 935, 962, 986, 990, 1003, 1026, 1028, 1092, 1135, 1215, 1236, 1242, 1321], "q = (1, 0, 1/2)": [63, 63, 76, 91, 94, 102, 115, 126, 128, 135, 141, 148, 154, 162, 162, 171, 174, 186, 196, 198, 209, 214, 224, 232, 236, 241, 257, 258, 262, 278, 286, 300, 309, 309, 319, 348, 363, 369, 402, 402, 416, 439, 454, 456, 467, 492, 535, 552, 582, 586, 606, 637, 642, 645, 659, 660, 721, 725, 930, 933, 954, 984, 992, 1016, 1022, 1076, 1081, 1095, 1251, 1257, 1296, 1312], "q = (0, 0, 1/2)": [65, 74, 78, 85, 100, 113, 116, 125, 127, 138, 139, 145, 153, 165, 170, 173, 174, 177, 188, 196, 207, 209, 227, 233, 237, 249, 261, 266, 269, 274, 275, 285, 291, 313, 339, 346, 363, 373, 399, 400, 433, 434, 450, 451, 471, 492, 536, 553, 581, 585, 606, 639, 642, 644, 656, 659, 721, 723, 931, 933, 954, 984, 991, 1018, 1022, 1070, 1085, 1098, 1251, 1254, 1296, 1311], "q = (1/2, 1/2, 1/2)": [71, 80, 85, 98, 102, 107, 114, 124, 127, 134, 138, 140, 150, 155, 159, 167, 181, 184, 196, 200, 213, 221, 227, 232, 235, 248, 252, 258, 272, 278, 286, 295, 301, 306, 320, 341, 368, 372, 396, 402, 429, 436, 446, 460, 471, 488, 539, 553, 579, 585, 603, 638, 646, 648, 654, 656, 722, 723, 932, 932, 954, 985, 994, 1017, 1024, 1074, 1083, 1092, 1261, 1262, 1292, 1300]}, "dispersion_cm-1": {"(ζ, 0, 0)": {"ζ = 0": [0, 0, 0, 68, 71, 88, 118, 120, 121, 123, 131, 143, 148, 156, 156, 162, 172, 174, 178, 181, 203, 211, 235, 238, 241, 248, 255, 262, 265, 268, 272, 290, 309, 314, 318, 365, 373, 376, 385, 403, 416, 439, 448, 453, 476, 488, 541, 550, 581, 597, 608, 629, 638, 647, 671, 672, 722, 723, 935, 935, 961, 987, 990, 1021, 1024, 1049, 1082, 1089, 1216, 1234, 1306, 1328], "ζ = 1/2*": [40, 49, 78, 84, 87, 97, 98, 116, 119, 134, 139, 143, 154, 160, 163, 163, 175, 180, 187, 189, 197, 206, 213, 223, 244, 248, 255, 256, 259, 271, 283, 283, 301, 313, 319, 358, 366, 375, 384, 393, 429, 437, 452, 457, 474, 491, 540, 551, 578, 594, 612, 635, 637, 645, 670, 673, 722, 729, 935, 935, 963, 985, 990, 1024, 1025, 1041, 1087, 1092, 1224, 1225, 1290, 1324], "ζ = 1": [43, 58, 62, 77, 81, 92, 95, 99, 120, 137, 139, 141, 154, 157, 162, 170, 182, 188, 196, 202, 209, 214, 220, 227, 232, 245, 255, 258, 258, 282, 282, 289, 297, 312, 317, 353, 360, 374, 376, 382, 437, 438, 449, 461, 472, 491, 540, 550, 568, 597, 616, 628, 643, 654, 670, 674, 721, 740, 934, 935, 962, 986, 990, 1003, 1026, 1028, 1092, 1135, 1215, 1236, 1242, 1321]}, "(0, ζ, 0)": {"ζ = 0": [0, 0, 0, 65, 76, 89, 117, 120, 121, 125, 131, 144, 146, 156, 156, 168, 172, 174, 181, 200, 202, 219, 220, 241, 241, 250, 250, 261, 263, 266, 289, 298, 302, 317, 343, 365, 366, 377, 380, 386, 414, 439, 451, 451, 476, 488, 538, 550, 573, 594, 614, 629, 644, 653, 668, 672, 723, 740, 935, 935, 961, 986, 990, 1001, 1028, 1031, 1088, 1134, 1216, 1235, 1246, 1307], "ζ = 1/2*": [24, 39, 60, 69, 85, 94, 104, 109, 113, 121, 134, 145, 153, 156, 164, 167, 174, 180, 190, 192, 208, 219, 223, 230, 244, 248, 255, 258, 262, 268, 290, 293, 306, 308, 326, 354, 373, 375, 377, 381, 430, 440, 444, 459, 473, 490, 539, 550, 570, 595, 615, 628, 644, 654, 669, 673, 722, 740, 934, 935, 961, 986, 990, 1002, 1028, 1029, 1090, 1134, 1215, 1235, 1244, 1314], "ζ = 1": [43, 58, 62, 77, 81, 92, 95, 99, 120, 137, 139, 141, 154, 157, 162, 170, 182, 188, 196, 202, 209, 214, 220, 227, 232, 245, 255, 258, 258, 282, 282, 289, 297, 312, 317, 353, 360, 374, 376, 382, 437, 438, 449, 461, 472, 491, 540, 550, 568, 597, 616, 628, 643, 654, 670, 674, 721, 740, 934, 935, 962, 986, 990, 1003, 1026, 1028, 1092, 1135, 1215, 1236, 1242, 1321]}, "(0, 0, ζ)": {"ζ = 0": [0, 0, 0, 65, 71, 88, 119, 120, 121, 123, 131, 143, 148, 156, 156, 162, 172, 178, 181, 181, 200, 211, 223, 238, 241, 249, 258, 263, 265, 272, 283, 291, 308, 314, 318, 365, 366, 376, 385, 408, 415, 439, 448, 453, 476, 488, 541, 556, 573, 598, 608, 629, 638, 647, 670, 672, 722, 723, 935, 935, 961, 988, 998, 1014, 1021, 1046, 1082, 1088, 1234, 1241, 1306, 1310], "ζ = 1/4": [45, 58, 81, 91, 92, 109, 113, 117, 130, 130, 139, 146, 149, 156, 160, 165, 170, 174, 185, 194, 207, 209, 226, 231, 238, 244, 256, 261, 265, 276, 279, 283, 303, 315, 331, 354, 367, 372, 392, 400, 429, 440, 447, 450, 475, 489, 538, 555, 579, 591, 606, 635, 640, 649, 662, 663, 722, 723, 933, 934, 958, 985, 996, 1020, 1020, 1059, 1083, 1091, 1246, 1247, 1298, 1311], "ζ = 1/2": [65, 74, 78, 85, 100, 113, 116, 125, 127, 138, 139, 145, 153, 165, 170, 173, 174, 177, 188, 196, 207, 209, 227, 233, 237, 249, 261, 266, 269, 274, 275, 285, 291, 313, 339, 346, 363, 373, 399, 400, 433, 434, 450, 451, 471, 492, 536, 553, 581, 585, 606, 639, 642, 644, 656, 659, 721, 723, 931, 933, 954, 984, 991, 1018, 1022, 1070, 1085, 1098, 1251, 1254, 1296, 1311]}}, "density_of_states": {"bin_width_cm-1": 100, "percent_of_modes": [7, 20, 17, 10, 9, 6, 8, 3, 0, 7, 7, 0, 4, 1]}, "mean_frequency_cm-1": 471, "mean_frequency_by_element_cm-1": {"Zn": 177, "B": 893, "P": 647, "O": 511}, "debye_temperature_of_the_mean_frequency_K": 903, "widest_gap_cm-1": 190, "branch_groups": [{"branches": 40, "range_cm-1": [0, 408], "kinetic_energy_percent": {"O": 48, "Zn": 44}}, {"branches": 5, "range_cm-1": [414, 477], "kinetic_energy_percent": {"O": 88}}, {"branches": 1, "range_cm-1": [487, 492], "kinetic_energy_percent": {"O": 95}}, {"branches": 1, "range_cm-1": [535, 542], "kinetic_energy_percent": {"O": 67, "P": 31}}, {"branches": 1, "range_cm-1": [550, 556], "kinetic_energy_percent": {"O": 71, "P": 27}}, {"branches": 3, "range_cm-1": [568, 616], "kinetic_energy_percent": {"O": 77, "P": 21}}, {"branches": 5, "range_cm-1": [628, 675], "kinetic_energy_percent": {"O": 90}}, {"branches": 2, "range_cm-1": [721, 740], "kinetic_energy_percent": {"B": 71, "O": 29}}, {"branches": 2, "range_cm-1": [930, 935], "kinetic_energy_percent": {"O": 99}}, {"branches": 1, "range_cm-1": [954, 963], "kinetic_energy_percent": {"O": 99}}, {"branches": 7, "range_cm-1": [984, 1135], "kinetic_energy_percent": {"O": 64, "P": 34}}, {"branches": 4, "range_cm-1": [1215, 1328], "kinetic_energy_percent": {"B": 72, "O": 27}}], "zero_point_energy_meV_per_atom": 87.5, "vibrational_free_energy_meV_per_atom": {"50 K": 87, "100 K": 86, "200 K": 77, "298 K": 62, "600 K": -17, "1000 K": -173}, "vibrational_entropy_J_per_K_mol_atoms": {"50 K": 1.3, "100 K": 4.7, "200 K": 11.8, "298 K": 17.8, "600 K": 31.4, "1000 K": 43.0}, "isochoric_heat_capacity_J_per_K_mol_atoms": {"50 K": 2.8, "100 K": 7.4, "200 K": 13.3, "298 K": 16.8, "600 K": 21.7, "1000 K": 23.6}, "isochoric_specific_heat_at_298_K_J_per_g_K": 0.575, "mean_on_site_force_constant_N_per_m": {"Zn": 158, "B": 611, "P": 1006, "O": 338}, "rms_displacement_along_one_axis_at_298_K_Å": {"Zn": 0.092, "B": 0.081, "P": 0.074, "O": 0.096}, "rms_displacement_along_one_axis_at_0_K_Å": {"Zn": 0.044, "B": 0.053, "P": 0.04, "O": 0.058}, "rms_displacement_by_axis_at_298_K_Å": {"Zn": {"a": 0.089, "b": 0.095, "c": 0.092}, "B": {"a": 0.074, "b": 0.093, "c": 0.075}, "P": {"a": 0.075, "b": 0.073, "c": 0.077}, "O": {"a": 0.091, "b": 0.102, "c": 0.096}}}, "structure": {"cell": {"a": 9.727, "b": 12.738, "c": 4.891, "beta": 119.86}, "sites": [["Zn", "4b", 0, 0.1089, 0], ["Zn", "4b", 0.02, 0.363, 0.9976], ["Zn", "4b", 0.1911, 0.2493, 0.6926], ["B", "4b", 0.3603, 0.287, 0.3623], ["P", "2a", 0.1953, 0, 0.6937], ["P", "2a", 0.6498, 0, 0.6013], ["O", "2a", 0.0482, 0, 0.3604], ["O", "2a", 0.1471, 0, 0.95], ["O", "2a", 0.5678, 0, 0.2373], ["O", "2a", 0.8303, 0, 0.7387], ["O", "4b", 0.0996, 0.4003, 0.7034], ["O", "4b", 0.2087, 0.2825, 0.3156], ["O", "4b", 0.2918, 0.1005, 0.7286], ["O", "4b", 0.3864, 0.2798, 0.1091], ["O", "4b", 0.4886, 0.294, 0.6638]], "relaxed_in": "r²SCAN", "starting_structure": "a measured one from the Crystallography Open Database"}, "ground_state": {"method": "r²SCAN", "program": "dft", "energy_above_hull_meV_per_atom": 5, "magnetic_order": "none"}, "notes_on_the_results": {"notes": ["The zone's boundary is listed only where a wave doubles the cell. The softest mode there has 57% of its kinetic energy on Zn and 32% on O, and moves the atoms mostly along c. O moves furthest."]}, "run_times": {"this_property": ["r²SCAN single point, 490 runs: from 9 s (24 atoms, 96 k-points) to 1.8 min (96 atoms, 24 k-points) on 16 vCPUs, summing to 4.3 h.", "r²SCAN DFPT permittivity and Born charges with their ground state (24 atoms, 45 k-points, further k-points of its own for the field's response): 24 s on 16 vCPUs (AMD EPYC).", "phonopy, phonon spectrum and thermal properties from given force constants (24 atoms): 8 s on 4 vCPUs (AMD EPYC).", "phonopy, phonon density of states from given force constants (24 atoms): 4 s on 4 vCPUs (AMD EPYC).", "phonopy, phonon dispersion from given force constants (24 atoms): 2 s on 4 vCPUs (AMD EPYC).", "Together these used 69 vCPU-hours."]}}